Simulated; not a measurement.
{"formula": "Zr3NbFe4", "space_group": "P4/mmm", "property": "magnetic ground state among collinear orders", "method": {"name": "r²SCAN", "program": "dft", "known_error": "On metals of V to Ni other than oxides and halides in our tests, it told rightly whether a magnet has a net moment or is an antiferromagnet in 82 of 96, made strong magnets' net moments 14% too large on average, and gave moments to 13 of 22 that have no magnetic order. Its competing phases and elements may have used any of our builds. Put on one zero, their energies agreed within 0.13 meV per atom in nine of ten, but about one magnetic run in fifty ended in another state."}, "notes": ["The moments are spins alone, and a site's is that within a sphere whose radius is about 0.4 of its atom's shortest bond.", "A label such as Fe1 counts that element's sites, in the structure's order.", "r²SCAN puts the magnetic metals Cr, Fe and Co too low in energy beside many of their compounds, so one that has been made can seem unstable, most of all where that element is among its competing phases.", "Plain r²SCAN's moments in the antiferromagnetic metals that we tested were about right where the measured ones are large, but 1 to 2 μB too high where those are about 2 μB or less. Plain r²SCAN also gives moments, small or large, to many metals that have no magnetic order."], "caution": "Some of these results are doubtful; see the notes after them.", "values": {"magnetic_order": "antiferromagnetic", "kind_of_order_is_decided_in_this_method": false, "net_moment_μB_per_formula_unit": 0.0, "site_moments_μB": {"Fe1": [1.45, -1.45], "Fe2": [1.67, -1.67]}, "list_of_orders": [{"order": "Fe opposed to Nb (spins opposed in all of the Fe2–Nb pairs at 2.68 Å, none of the Fe2–Fe2 pairs at 2.89 Å, none of the Fe1–Fe1 pairs at 3.18 Å, none at 3.27 Å and none of the Fe1–Fe2 pairs at 3.31 Å) (0.7 μB on Nb and 2.0 μB on Fe)", "energy_meV_per_magnetic_atom": 0}, {"order": "the ground state's order (spins opposed in none of the Fe2–Fe2 pairs at 2.89 Å, half of the Fe1–Fe1 pairs at 3.18 Å, none at 3.27 Å and none of the Fe1–Fe2 pairs at 3.31 Å)", "energy_meV_per_magnetic_atom": 6.0}, {"order": "spins opposed in all of the Fe2–Fe2 pairs at 2.89 Å, none of the Fe1–Fe1 pairs at 3.18 Å, none at 3.27 Å and half of the Fe1–Fe2 pairs at 3.31 Å (1.7 to 2.0 μB on Fe)", "energy_meV_per_magnetic_atom": 8.5}]}, "structure": {"cell": {"a": 3.14, "c": 12.765}, "sites": [["Zr", "1a", 0, 0, 0], ["Zr", "2g", 0, 0, 0.2517], ["Nb", "1b", 0, 0, 0.5], ["Fe", "2h", 0.5, 0.5, 0.127], ["Fe", "2h", 0.5, 0.5, 0.3853]], "relaxed_in": "r²SCAN", "starting_structure": "a guess, made by putting other elements into a known structure and scaling its cell"}, "ground_state": {"method": "r²SCAN", "program": "dft", "energy_above_hull_meV_per_atom": 142}, "notes_on_the_results": {"notes": ["By their coarse meshes of k-points, the list's energies can be several meV off.", "The magnetic order is undecided, since the lowest states are too close to rank with confidence. One of them has a net moment of 1.9 μB per formula unit, and the values are for another. Spins are parallel out to 2.93 Å, and opposed in half of the Fe1–Fe1 pairs at 3.14 Å and in half of the Fe2–Fe2 pairs at 3.14 Å. The spins form alternating (100) layers, 3.1 Å apart.", "This is the lowest state found from 38 collinear starts. The list's distances and energies, per Fe, are from rougher runs with fewer k-points, on the structure relaxed from parallel spins. With the two compared states relaxed and with the full k-points, this state lies 12.0 meV per Fe below the state that parallel spins led to. The order that is lowest in the list ends 12.0 meV per Fe above this one. Some spins of a parallel start turned over by themselves, so there is no relaxed parallel state to compare with. The list leaves out further states, from +14.4 up.", "In its magnetic order, a distortion strains the crystal by up to 1.0%, which is averaged out in the structure that is given."]}}